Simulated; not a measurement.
{"formula": "RbK2VSe4", "space_group": "I-42m", "property": "Bader charges", "method": {"name": "r²SCAN+rVV10, with Bader's analysis of the density", "program": "our DFT code", "known_error": "In our tests on over 100 crystals, our DFT code's and VASP's mean charges of an element differed by 0.01 e in the median, and by about 0.3 e at most, in perchlorates, where our DFT code's match a calculation with all the electrons."}, "notes": ["A Bader charge is not an oxidation state: in a salt it's usually smaller, and in an alloy it also counts how the atoms share the space.", "Our own script averages the atoms' charges, and gives any maximum of the density on a bond between two like atoms of a non-metal or metalloid to those atoms.", "The remaining notes are on the crystal's structure and ground state.", "The gap in r²SCAN+rVV10 is typically 20 to 30% too narrow, by our tests."], "values": {"mean_charges_e": {"Rb": 0.8, "K": 0.81, "V": 1.47, "Se": -0.97}, "mean_basin_volumes_Å3": {"Rb": 28.2, "K": 22.5, "V": 10.9, "Se": 41.7}}, "structure": {"cell": {"a": 7.846, "c": 8.15}, "sites": [["Rb", "2a", 0, 0, 0], ["K", "4c", 0, 0.5, 0], ["V", "2b", 0, 0, 0.5], ["Se", "8i", 0.1689, 0.1689, 0.3386]], "relaxed_in": "r²SCAN+rVV10", "starting_structure": "a calculated one from the Open Quantum Materials Database"}, "ground_state": {"method": "r²SCAN+rVV10", "program": "our DFT code", "energy_above_hull_meV_per_atom": 54, "magnetic_order": "none"}, "run_times": {"this_property": ["Our DFT code, r²SCAN+rVV10 single point with Bader charges (8 atoms, 192 k-points): 46 s on 4 vCPUs (Intel Xeon)."]}}